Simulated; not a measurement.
{"formula": "Sn3O2F2", "space_group": "Pnma", "property": "spin–orbit splittings at the band edges", "method": {"name": "r²SCAN with spin–orbit coupling", "program": "dft", "known_error": "In our tests on 11 semiconductors with no atom heavier than tellurium, r²SCAN's split-off energies were typically 5% under the measured ones (in Carrier and Wei, arXiv:cond-mat/0403409), while its gaps are usually too narrow, and its spin splittings have had only one test against measurement (Sakano et al., arXiv:1205.3005)."}, "notes": ["The bands, and so the gap, were made self-consistent with spin–orbit coupling, with no atom moved.", "The crystal has an inversion, which with time reversal keeps every level twofold, so no band's spins are split.", "Coordinates of k are in the reciprocal axes of the conventional cell.", "The remaining notes are on the crystal's structure and ground state.", "The gap in r²SCAN+rVV10 is typically 20 to 30% too narrow, by our tests."], "structure": {"cell": {"a": 15.859, "b": 5.469, "c": 6.443}, "sites": [["Sn", "4c", 0.0272, 0.25, 0.1712], ["Sn", "4c", 0.1063, 0.25, 0.6788], ["Sn", "4c", 0.3262, 0.25, 0.5497], ["O", "8d", 0.0812, 0.5, 0.9292], ["F", "4c", 0.276, 0.25, 0.2597], ["F", "4c", 0.4749, 0.25, 0.831]], "relaxed_in": "r²SCAN+rVV10", "starting_structure": "a calculated one from the Alexandria database"}, "values": {"r²SCAN_gap_without_the_coupling_eV": 2.42, "r²SCAN_gap_with_the_coupling_eV": 2.41, "valence_top_at": "near k = (0, 0.33, 0)", "conduction_bottom_at": "zone-boundary point k = (0, 0.5, 0.5)", "valence_spin_splitting_meV": 0, "valence_spin_splitting_coefficient_α_eV_Å": 0, "conduction_spin_splitting_meV": 0, "conduction_spin_splitting_coefficient_α_eV_Å": 0}, "ground_state": {"method": "r²SCAN+rVV10", "program": "dft", "energy_above_hull_meV_per_atom": 110, "magnetic_order": "none"}, "notes_on_the_results": {"notes": ["Without the coupling, neither edge is a threefold level that lies clear of the other bands, so no split-off energy is given.", "The remaining notes are on the crystal's structure and ground state.", "Another structure of this formula, one from the Materials Project in space group Pnma too but with its atoms arranged differently, lies 25 meV per atom below the crystal."]}, "run_times": {"this_property": ["r²SCAN single point (28 atoms, 18 k-points): 10 s on 4 vCPUs (AMD EPYC).", "r²SCAN single point (28 atoms, 72 k-points): 9 s on 16 vCPUs (AMD EPYC).", "r²SCAN single point with band energies, 2 runs (28 atoms, 18 k-points): 9 s (bands at 25 k-points) and 14 s (bands at 49 k-points) on 16 vCPUs (AMD EPYC).", "r²SCAN+SOC single point with band energies (28 atoms, 18 k-points, with a search for the band edges over many further k-points): 21 s on 16 vCPUs (AMD EPYC).", "Together these used 15 vCPU-minutes."]}}